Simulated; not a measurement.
{"formula": "YZr5Zn6", "space_group": "Immm", "property": "electric field gradients and quadrupole couplings", "method": {"name": "r²SCAN", "program": "dft", "known_error": "In our tests on 74 crystals, 83 quadrupole couplings of various elements lay typically 10% from the measured ones, and within 25% four times in five, though small ones can be far off."}, "notes": ["The gradients are for atoms at rest. Vzz is the tensor's principal value of largest size. A coupling is the size of eQVzz/h, for the isotope's tabulated quadrupole moment Q (Stone, IAEA, INDC(NDS)-0833, 2021). A site's number counts its element's sites in the structure's order."], "caution": "Some of these results are doubtful; see the notes after them.", "values": {"sites": {"Y": {"Vzz_1e21_V_per_m2": 0.82, "asymmetry": 0.89}, "Zr1": {"Vzz_1e21_V_per_m2": 4.41, "asymmetry": 0.25, "isotope": "91Zr", "quadrupole_coupling_size_MHz": 18.8, "highest_NQR_line_MHz": 5.57}, "Zr2": {"Vzz_1e21_V_per_m2": -0.42, "asymmetry": 0.8, "isotope": "91Zr", "quadrupole_coupling_size_MHz": 1.79, "highest_NQR_line_MHz": 0.49}, "Zr3": {"Vzz_1e21_V_per_m2": -2.3, "asymmetry": 0.25, "isotope": "91Zr", "quadrupole_coupling_size_MHz": 9.79, "highest_NQR_line_MHz": 2.9}, "Zn1": {"Vzz_1e21_V_per_m2": 1.09, "asymmetry": 0.95, "Vzz_axis": "along a", "isotope": "67Zn", "quadrupole_coupling_size_MHz": 3.23, "highest_NQR_line_MHz": 0.861}, "Zn2": {"Vzz_1e21_V_per_m2": 1.02, "asymmetry": 0.09, "Vzz_axis": "along its bonds to Y and Zr", "isotope": "67Zn", "quadrupole_coupling_size_MHz": 3.0, "highest_NQR_line_MHz": 0.9}}}, "structure": {"cell": {"a": 4.751, "b": 6.711, "c": 14.256}, "sites": [["Y", "2a", 0, 0, 0], ["Zr", "2d", 0.5, 0, 0.5], ["Zr", "4i", 0, 0, 0.3325], ["Zr", "4j", 0.5, 0, 0.1662], ["Zn", "4h", 0, 0.2389, 0.5], ["Zn", "8l", 0, 0.2554, 0.1696]], "relaxed_in": "r²SCAN", "starting_structure": "a calculated one from the Alexandria database"}, "ground_state": {"method": "r²SCAN", "program": "dft", "energy_above_hull_meV_per_atom": 32, "magnetic_order": "none"}, "notes_on_the_results": {"notes": ["At Y, Zr1, Zr2 and Zr3, a coarser mesh of k-points may change the gradient by up to a quarter, or by 0.04 × 10²¹ V/m² where it is small.", "Where the asymmetry is near 1, Vzz's sign and axis say little."]}, "run_times": {"this_property": ["r²SCAN single point with electric field gradients, 2 runs (12 atoms): 10 s (432 k-points) and 43 s (960 k-points) on 16 vCPUs (Intel Xeon)."]}}